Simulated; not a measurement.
{"formula": "Rb2Sn2SbAs", "space_group": "P3m1", "property": "electric field gradients and quadrupole couplings", "method": {"name": "r²SCAN+rVV10", "program": "dft", "known_error": "In our tests on 74 crystals, 83 quadrupole couplings of various elements lay typically 10% from the measured ones, and within 25% four times in five, though small ones can be far off."}, "notes": ["The gradients are for atoms at rest. Vzz is the tensor's principal value of largest size. A coupling is the size of eQVzz/h, for the isotope's tabulated quadrupole moment Q (Stone, IAEA, INDC(NDS)-0833, 2021). A site's number counts its element's sites in the structure's order.", "Spin–orbit coupling is left out, which can move the gradients at and beside Sn and Sb. In our tests it moved some heavy elements' by next to nothing, and Bi's in Bi₂Se₃ by over half."], "caution": "The crystal's structure or ground state is in some doubt; see the notes after the results.", "structure": {"cell": {"a": 4.293, "c": 13.374}, "sites": [["Rb", "1a", 0, 0, 0], ["Rb", "1b", "1/3", "2/3", 0.4823], ["Sn", "1c", "2/3", "1/3", 0.2713], ["Sn", "1c", "2/3", "1/3", 0.7877], ["Sb", "1a", 0, 0, 0.6795], ["As", "1b", "1/3", "2/3", 0.1773]], "relaxed_in": "r²SCAN+rVV10", "starting_structure": "a calculated one from the Open Quantum Materials Database"}, "values": {"sites": {"Rb1": {"Vzz_1e21_V_per_m2": -3.1, "asymmetry": 0.0, "isotope": "87Rb", "quadrupole_coupling_size_MHz": 10.0, "highest_NQR_line_MHz": 5.01}, "Rb2": {"Vzz_1e21_V_per_m2": -3.51, "asymmetry": 0.0, "isotope": "87Rb", "quadrupole_coupling_size_MHz": 11.3, "highest_NQR_line_MHz": 5.67}, "Sn1": {"Vzz_1e21_V_per_m2": -16.2, "asymmetry": 0.0}, "Sn2": {"Vzz_1e21_V_per_m2": -13.2, "asymmetry": 0.0}, "Sb": {"Vzz_1e21_V_per_m2": -10.2, "asymmetry": 0.0, "isotope": "121Sb", "quadrupole_coupling_size_MHz": 134, "highest_NQR_line_MHz": 40.2}, "As": {"Vzz_1e21_V_per_m2": -11.5, "asymmetry": 0.0, "Vzz_axis": "along c", "isotope": "75As", "quadrupole_coupling_size_MHz": 86.1, "highest_NQR_line_MHz": 43.1}}}, "ground_state": {"method": "r²SCAN+rVV10", "program": "dft", "energy_above_hull_meV_per_atom": 13, "magnetic_order": "none"}, "notes_on_the_results": {"notes": ["By Löwdin's projections, As's p orbital along the axis of Vzz holds 1.46 electrons, and the two across it 1.19 each on average. These counts move charge from anions to cations, so they compare only between sites with like neighbours, and to about 0.03 electron. In our tests such counts followed large changes of a gradient, but not always those of about 10%.", "The remaining notes are on the crystal's structure and ground state.", "In r²SCAN+rVV10, a gap as narrow as this crystal's is often half the real one, or less."]}, "run_times": {"this_property": ["r²SCAN+rVV10 single point with electric field gradients (6 atoms, 225 k-points): 27 s on 4 vCPUs (Intel Xeon).", "r²SCAN+rVV10 single point (6 atoms, 225 k-points): 31 s on 4 vCPUs (Intel Xeon).", "Together these used 3.9 vCPU-minutes."]}}